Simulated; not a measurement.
{"formula": "Zr4Pd7Ga6", "space_group": "Im-3m", "property": "electric field gradients and quadrupole couplings", "method": {"name": "r²SCAN", "program": "our DFT code", "known_error": "In our tests on 74 crystals, 83 quadrupole couplings of various elements lay typically 10% from the measured ones, and within 25% four times in five, though small ones can be far off."}, "notes": ["The gradients are for atoms at rest. Vzz is the tensor's principal value of largest size. A coupling is the size of eQVzz/h, for the isotope's tabulated quadrupole moment Q (Stone, IAEA, INDC(NDS)-0833, 2021). A site's number counts its element's sites in the structure's order."], "caution": "Some of these results are doubtful; see the notes after them.", "values": {"sites": {"Zr": {"Vzz_1e21_V_per_m2": 13.9, "asymmetry": 0.0, "isotope": "91Zr", "quadrupole_coupling_size_MHz": 59.3, "highest_NQR_line_MHz": 17.8}, "Pd1": {"Vzz_1e21_V_per_m2": 0.0}, "Pd2": {"Vzz_1e21_V_per_m2": 0.14, "asymmetry": 0.0, "isotope": "105Pd", "quadrupole_coupling_size_MHz": 2.2, "highest_NQR_line_MHz": 0.659}, "Ga": {"Vzz_1e21_V_per_m2": 2.21, "asymmetry": 0.0, "Vzz_axis": "along ⟨100⟩ (towards a neighbouring Pd)", "isotope": "69Ga", "quadrupole_coupling_size_MHz": 9.12, "highest_NQR_line_MHz": 4.56}}}, "structure": {"cell": {"a": 8.266}, "sites": [["Zr", "8c", 0.25, 0.25, 0.25], ["Pd", "2a", 0, 0, 0], ["Pd", "12d", 0.25, 0, 0.5], ["Ga", "12e", 0.3128, 0, 0]], "relaxed_in": "r²SCAN", "starting_structure": "a calculated one from the Alexandria database"}, "ground_state": {"method": "r²SCAN", "program": "our DFT code", "energy_above_hull_meV_per_atom": 40, "magnetic_order": "none"}, "notes_on_the_results": {"notes": ["Among the atoms of Ga, Vzz lies along 3 different directions.", "By Löwdin's projections, Ga's p orbital along the axis of Vzz holds 0.75 electrons, and the two across it 0.85 each on average. These counts move charge from anions to cations, so they compare only between sites with like neighbours, and to about 0.03 electron. In our tests an imbalance of under 0.2 electron followed the gradient poorly.", "The gradient at Pd2 is what is left of large parts that cancel. In our repeats of gradients over 0.3 × 10²¹ V/m² that passed our other checks, our DFT code's and VASP's sizes differed by over a quarter at 3 of 36 sites of Pd and 12 of 55 of Pt.", "At Zr and Pd2, a coarser mesh of k-points may change the gradient by up to a quarter, or by 0.04 × 10²¹ V/m² where it is small."]}, "run_times": {"this_property": ["Our DFT code, r²SCAN single point with electric field gradients (17 atoms, 9×9×9 k-mesh): 7 s on 16 vCPUs (AMD EPYC).", "Our DFT code, r²SCAN single point with electric field gradients (17 atoms, 7×7×7 k-mesh): 24 s on 4 vCPUs (Intel Xeon).", "Our DFT code, r²SCAN single point (17 atoms, 7×7×7 k-mesh): 36 s on 4 vCPUs (Intel Xeon).", "Together these used 5.9 vCPU-minutes."]}}